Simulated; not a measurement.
{"formula": "NbCo4Cu", "space_group": "F-43m", "property": "magnetic moments under pressure", "method": {"name": "r²SCAN, from cells of slightly less and more volume with the shape and atoms relaxed, at 0 K", "program": "dft", "known_error": "In our tests of r²SCAN on three strongly magnetic metals, the net moment's fall with pressure was within 12% of the measured one in two of them, but three times too small in YFe₂, and in 29 crystals whose d ln m/d ln V was 1 or more, another meta-GGA found no magnetic order in half, and typically differed by a factor of two in the rest."}, "notes": ["The remaining notes are on the crystal's structure and ground state.", "r²SCAN puts the magnetic metals Cr, Fe and Co too low in energy beside many of their compounds, so one that has been made can seem unstable, most of all where that element is among its competing phases.", "r²SCAN can give a metal moments that are too large, or that the real one lacks, and can choose the wrong order."], "structure": {"cell": {"a": 6.632}, "sites": [["Nb", "4a", 0, 0, 0], ["Co", "16e", 0.625, 0.625, 0.625], ["Cu", "4c", 0.25, 0.25, 0.25]], "relaxed_in": "r²SCAN", "starting_structure": "a calculated one from the Alexandria database"}, "values": {"log_moment_slope_with_log_volume": 1.27, "hydrostatic_bulk_modulus_GPa": 194}, "ground_state": {"method": "r²SCAN", "program": "dft", "energy_above_hull_meV_per_atom": 62, "magnetic_order": "ferrimagnetic"}, "notes_on_the_results": {"notes": ["With 2% less and more volume (steps of 0.02 in ln V), and the shape and atoms relaxed, in the same magnetic order, the pressure changes by +4.04 and −3.71 GPa, which is a bulk modulus of 194 GPa.", "The integral of the spin density's size, which is 1.36 μB per atom, changes by −2.64% when squeezed and by +2.45% when stretched, so d ln m/d ln V is 1.27. The net moment changes by −0.132 and +0.110 μB per formula unit."]}, "run_times": {"this_property": ["r²SCAN relaxation in a fixed cell, 3 runs (6 atoms, 11×11×11 k-mesh, spin-polarised): from 11 s (1 step) to 22 s (3 steps) on 16 vCPUs (Intel Xeon), summing to 50 s."]}}